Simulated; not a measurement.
{"material": "Nb₃In on 4H-SiC(0001)", "family": "contacts to silicon carbide", "design": {"semiconductor": "4H-SiC", "face": "(0001)", "contact": "Nb3In"}, "name": "Nb₃In on 4H-SiC(0001)", "semiconductor": "4H-SiC", "semiconductor_face": "(0001)", "contact": "Nb3In", "contact_structure": "relaxed from COD 1538629", "contact_space_group": "Pm-3n", "spin": "none, so any magnetic order is left out", "terminating_element": null, "segregated_element": null, "method": "Periodic cells of alternating semiconductor and contact, each with two interfaces and its own orientation of the contact, which takes the strain. The learned potential PET-MAD chose each cell's endings and arrangement. Our DFT code then relaxed all but the semiconductor's middle in r²SCAN (PAW, 480 eV). A barrier joins r²SCAN's Fermi level to the bulk's HSE06 band edges through the electrostatic potential in that middle, with spin–orbit coupling in the valence edge. It is the named face's, and the interface energy is the mean of that face's and the opposite one's. The interface energy is against the bulk semiconductor and the strained contact, whose strain energy is the learned potential's, at the chemical potentials given, which are in the middle of any range that is left free, and against the pure element for any added atoms. That with no reservoir has each cell at the potentials that favour it least, of those that the two crystals allow. A relaxation has settled once its forces are under 0.12 eV/Å and the next step promises under 0.03 eV, or once they are under 0.35 eV/Å and two steps have gained under 0.03 eV.", "check_against_measurements": {"summary": "This method failed its comparison with measurements on such contacts. Against 8 published barriers of cleanly laid or reacted contacts on bare 6H-SiC, it was 0.39 eV off (root mean square), and 0.18 eV too high on average. Seven more, on oxygen-covered 3C-SiC, were 0.71 eV too low. Over all 15, the difference between two contacts was 0.51 eV off, which is worse than the 0.41 eV of predicting none, and had the right sign in only 12 of 23 pairs that differ by 0.2 eV or more. Most compounds, and interface energies, are unchecked. The calculated gaps are 0.11 to 0.14 eV under the measured ones in Hara's thesis (Kyoto University). So these values are this method's, and aren't known to be a real contact's.", "properties": {}}, "notes": ["on this polar face the barrier is rough, as the potential's slope in the semiconductor's middle is followed in a straight line to the face", "every interface is clean and at 0 K; the search lets the outer 3 to 4 Å of each crystal mix, which for a reactive metal can take up most or all of the contact, as that may be only 11 Å thick", "the search is short and can miss the lowest arrangement, and the barriers have no image lowering or band bending", "the k-mesh is shifted to leave out the zone's centre, so states at a band's very edge aren't sampled; a negative barrier means that the Fermi level lies in the band, and its size is rough", "VASP supplied the band edges' small steps from the k-mesh to the true extrema, and the spin–orbit shift", "the search could add or remove outer atoms, so the element that meets the contact needn't be the one that usually ends this face"], "caution": "Some of these results are doubtful; see the notes after them.", "electron_barrier_eV": 0.98, "hole_barrier_eV": 2.15, "hse06_band_gap_eV": 3.14, "interface_energy_J_per_m2": 1.21, "interface_energy_with_no_reservoir_J_per_m2": 1.53, "values_are": "means over the cells", "cells_without_a_result": 0, "barrier_standard_error_eV": 0.27, "barrier_standard_error_is": "from the 0.27 eV by which such a contact's cells usually scatter", "chemical_potentials_against_the_elements_eV": {"Si": -0.36, "C": -0.36, "Nb": -0.03, "In": -0.1}, "cells": [{"contact_face": "(210)", "contact_strains_percent": [3.7, 0.4], "area_angstrom2": 65.5, "formula": "C73In11Nb37Si80", "electron_barrier_eV": 0.98, "hole_barrier_eV": 2.15, "interface_energy_J_per_m2": 1.21, "rough_electron_barrier_at_the_opposite_face_eV": 1.56, "k_mesh": [6, 2, 1], "largest_force_eV_per_angstrom": 0.079, "relaxation_settled": true, "thickest_mixed_layer_angstrom": 2.5, "contact_atoms": 48, "contact_atoms_over_3.6_angstrom_from_the_semiconductors": 27, "structure_from_the_learned_potential": {"lattice_angstrom": [[0.0, 5.327, 0.0], [-12.303, 0.0, 0.0], [1.104, -1.767, 38.709]], "species": ["Nb", "Nb", "Nb", "Nb", "In", "Nb", "In", "Si", "In", "Nb", "Nb", "Nb", "Nb", "Nb", "Nb", "Nb", "Si", "Si", "Si", "Si", "Si", "Si", "Si", "C", "C", "C", "C", "C", "C", "C", "C", "Si", "Si", "Si", "Si", "Si", "Si", "Si", "Si", "C", "C", "C", "C", "C", "C", "C", "C", "Si", "Si", "Si", "Si", "Si", "Si", "Si", "Si", "C", "C", "C", "C", "C", "C", "C", "C", "Si", "Si", "Si", "Si", "Si", "Si", "Si", "Si", "C", "C", "C", "C", "C", "C", "C", "C", "Si", "Si", "Si", "Si", "Si", "Si", "Si", "Si", "C", "C", "C", "C", "C", "C", "C", "C", "Si", "Si", "Si", "Si", "Si", "Si", "Si", "Si", "C", "C", "C", "C", "C", "C", "C", "C", "Si", "Si", "Si", "Si", "Si", "Si", "Si", "Si", "C", "C", "C", "C", "C", "C", "C", "C", "Si", "Si", "Si", "Si", "Si", "Si", "Si", "Si", "C", "C", "C", "C", "C", "C", "C", "C", "Si", "Si", "Si", "Si", "Si", "Si", "Si", "Si", "C", "C", "C", "C", "C", "C", "C", "C", "Si", "Si", "Si", "Si", "Si", "Si", "Si", "Si", "Nb", "C", "Nb", "Nb", "Nb", "Nb", "Nb", "In", "In", "Nb", "In", "Nb", "Nb", "Nb", "Nb", "Nb", "In", "Nb", "Nb", "Nb", "In", "Nb", "Nb", "Nb", "In", "Nb", "Nb", "Nb", "In", "Nb", "Nb", "Nb", "In", "Nb"], "cartesian_positions_angstrom": [[-6.512, 5.282, -16.93], [-3.54, 1.333, -16.898], [-6.51, 2.604, -16.796], [-9.724, 1.357, -16.692], [-0.409, 1.366, -16.753], [-11.373, 4.121, -16.471], [-4.236, 4.14, -15.702], [-2.289, 2.615, -15.064], [-7.691, 1.063, -14.577], [-1.748, 0.059, -14.391], [-9.207, 3.778, -14.353], [-10.939, 0.686, -14.198], [-12.23, 3.124, -14.205], [-4.551, 1.354, -14.144], [-6.479, 3.708, -14.027], [-1.986, 2.634, -12.547], [-0.205, 5.037, -12.326], [-10.49, 2.48, -12.318], [-9.17, 0.28, -12.293], [-7.992, 2.545, -12.242], [-3.171, 5.108, -12.219], [-5.68, 5.25, -12.217], [-4.592, 2.989, -12.192], [-0.018, 5.287, -10.445], [-10.753, 2.635, -10.431], [-9.217, 5.328, -10.411], [-6.119, 0.021, -10.376], [-1.561, 2.65, -10.392], [-7.708, 2.663, -10.373], [-3.068, 0.012, -10.33], [-4.637, 2.694, -10.324], [-0.023, 1.76, -9.843], [-10.764, 4.419, -9.827], [-7.676, 4.447, -9.798], [-1.544, 4.403, -9.763], [-6.156, 1.79, -9.763], [-3.081, 1.789, -9.747], [-9.235, 1.768, -9.735], [-4.6, 4.459, -9.692], [-10.762, 4.43, -7.919], [-12.304, 1.767, -7.92], [-7.688, 4.445, -7.895], [-6.16, 1.779, -7.87], [-1.535, 4.436, -7.869], [-9.236, 1.764, -7.864], [-3.078, 1.778, -7.856], [-4.615, 4.446, -7.828], [-12.299, 3.542, -7.263], [-10.78, 0.876, -7.26], [-9.228, 3.549, -7.259], [-1.532, 0.886, -7.248], [-7.691, 0.887, -7.239], [-6.158, 3.554, -7.233], [-3.07, 3.552, -7.225], [-4.616, 0.897, -7.226], [-12.298, 3.545, -5.363], [-1.535, 0.888, -5.352], [-9.225, 3.553, -5.364], [-10.766, 0.882, -5.364], [-6.156, 3.551, -5.345], [-7.69, 0.887, -5.35], [-3.072, 3.553, -5.339], [-4.616, 0.891, -5.341], [-10.764, 4.436, -4.73], [-12.299, 1.772, -4.729], [-7.692, 4.44, -4.723], [-9.231, 1.776, -4.731], [-4.614, 4.439, -4.723], [-6.153, 1.776, -4.721], [-1.53, 4.439, -4.728], [-3.073, 1.775, -4.724], [-10.765, 4.44, -2.836], [-12.303, 1.776, -2.836], [-7.69, 4.44, -2.836], [-9.227, 1.776, -2.836], [-4.614, 4.44, -2.836], [-6.152, 1.776, -2.836], [-1.538, 4.44, -2.836], [-3.076, 1.776, -2.836], [-9.227, 5.327, -2.205], [-10.765, 2.664, -2.205], [-6.152, 5.327, -2.205], [-7.69, 2.664, -2.205], [-3.076, 5.327, -2.205], [-4.614, 2.664, -2.205], [0.0, 0.0, -2.205], [-1.538, 2.664, -2.205], [-9.227, 5.327, -0.312], [-10.765, 2.664, -0.312], [-6.152, 5.327, -0.312], [-7.69, 2.664, -0.312], [-3.076, 5.327, -0.312], [-4.614, 2.664, -0.312], [0.0, 0.0, -0.312], [-1.538, 2.664, -0.312], [-10.765, 4.44, 0.312], [-12.303, 1.776, 0.312], [-7.69, 4.44, 0.312], [-9.227, 1.776, 0.312], [-4.614, 4.44, 0.312], [-6.152, 1.776, 0.312], [-1.538, 4.44, 0.312], [-3.076, 1.776, 0.312], [-10.765, 4.44, 2.199], [-12.303, 1.776, 2.199], [-7.69, 4.44, 2.199], [-9.227, 1.776, 2.199], [-4.614, 4.44, 2.199], [-6.152, 1.776, 2.199], [-1.538, 4.44, 2.199], [-3.076, 1.776, 2.199], [-12.303, 3.552, 2.83], [-1.538, 0.888, 2.83], [-9.227, 3.552, 2.83], [-10.765, 0.888, 2.83], [-6.152, 3.552, 2.83], [-7.69, 0.888, 2.83], [-3.076, 3.552, 2.83], [-4.614, 0.888, 2.83], [-12.307, 3.558, 4.733], [-1.543, 0.881, 4.729], [-9.229, 3.554, 4.727], [-10.771, 0.893, 4.728], [-6.146, 3.555, 4.727], [-7.684, 0.887, 4.725], [-3.074, 3.55, 4.733], [-4.605, 0.896, 4.726], [-10.767, 4.446, 5.34], [-12.315, 1.778, 5.34], [-7.688, 4.438, 5.342], [-9.224, 1.775, 5.334], [-4.606, 4.449, 5.338], [-6.148, 1.778, 5.336], [-1.543, 4.44, 5.361], [-3.067, 1.776, 5.357], [-9.226, 1.77, 7.229], [-10.771, 4.444, 7.231], [-12.307, 1.766, 7.237], [-6.154, 1.777, 7.224], [-7.691, 4.435, 7.239], [-4.603, 4.439, 7.232], [-1.548, 4.436, 7.276], [-3.07, 1.772, 7.264], [-10.766, 2.664, 7.824], [-6.144, 5.327, 7.836], [-9.232, 5.323, 7.851], [-4.618, 2.665, 7.837], [-7.689, 2.657, 7.859], [-12.302, 5.324, 7.875], [-1.529, 2.66, 7.887], [-3.087, 5.328, 7.907], [-10.761, 2.668, 9.699], [-6.146, 5.333, 9.721], [-9.247, 5.312, 9.758], [-4.617, 2.669, 9.711], [-7.693, 2.648, 9.77], [-12.292, 0.009, 9.792], [-1.534, 2.675, 9.818], [-3.094, 0.031, 9.866], [-7.683, 4.454, 10.332], [-12.25, 1.796, 10.367], [-6.118, 1.771, 10.383], [-9.279, 1.762, 10.352], [-10.768, 4.393, 10.393], [-4.672, 4.404, 10.418], [-1.518, 4.467, 10.415], [-3.112, 1.847, 10.422], [-7.773, 2.613, 12.236], [-3.207, 2.012, 12.296], [-12.182, 0.117, 12.383], [-9.26, 5.269, 12.352], [-3.192, 5.162, 12.47], [-1.177, 2.732, 12.475], [-5.18, 2.561, 13.081], [-6.356, -0.07, 12.87], [-10.453, 2.496, 13.513], [-2.935, 2.123, 14.483], [-1.485, 4.729, 14.844], [-7.827, 3.717, 14.934], [-10.75, 5.093, 14.908], [-4.494, 4.848, 14.986], [-7.997, 1.096, 14.976], [-0.353, 2.052, 15.435], [-5.399, 2.224, 16.064], [-10.287, 2.293, 16.629], [-6.072, 4.899, 17.235], [-2.877, 3.517, 17.228], [-9.069, 4.946, 17.314], [-2.847, 0.861, 17.209], [-12.076, 4.874, 17.266], [-7.822, 2.279, 17.811], [-0.42, 2.217, 18.419], [-5.455, 2.217, 19.048], [-1.129, 4.89, 19.539], [-10.3, 3.568, 19.631], [-4.194, 4.887, 19.491], [-10.297, 0.92, 19.649], [-7.227, 4.88, 19.643], [-2.936, 2.215, 20.056], [-7.825, 2.213, 20.834], [-0.57, 2.252, 21.42]]}, "structure_relaxed_in_r2scan": {"lattice_angstrom": [[0.0, 5.327, 0.0], [-12.303, 0.0, 0.0], [1.075, -1.824, 38.651]], "species": ["Nb", "Nb", "Nb", "Nb", "In", "Nb", "In", "Si", "In", "Nb", "Nb", "Nb", "Nb", "Nb", "Nb", "Nb", "Si", "Si", "Si", "Si", "Si", "Si", "Si", "C", "C", "C", "C", "C", "C", "C", "C", "Si", "Si", "Si", "Si", "Si", "Si", "Si", "Si", "C", "C", "C", "C", "C", "C", "C", "C", "Si", "Si", "Si", "Si", "Si", "Si", "Si", "Si", "C", "C", "C", "C", "C", "C", "C", "C", "Si", "Si", "Si", "Si", "Si", "Si", "Si", "Si", "C", "C", "C", "C", "C", "C", "C", "C", "Si", "Si", "Si", "Si", "Si", "Si", "Si", "Si", "C", "C", "C", "C", "C", "C", "C", "C", "Si", "Si", "Si", "Si", "Si", "Si", "Si", "Si", "C", "C", "C", "C", "C", "C", "C", "C", "Si", "Si", "Si", "Si", "Si", "Si", "Si", "Si", "C", "C", "C", "C", "C", "C", "C", "C", "Si", "Si", "Si", "Si", "Si", "Si", "Si", "Si", "C", "C", "C", "C", "C", "C", "C", "C", "Si", "Si", "Si", "Si", "Si", "Si", "Si", "Si", "C", "C", "C", "C", "C", "C", "C", "C", "Si", "Si", "Si", "Si", "Si", "Si", "Si", "Si", "Nb", "C", "Nb", "Nb", "Nb", "Nb", "Nb", "In", "In", "Nb", "In", "Nb", "Nb", "Nb", "Nb", "Nb", "In", "Nb", "Nb", "Nb", "In", "Nb", "Nb", "Nb", "In", "Nb", "Nb", "Nb", "In", "Nb", "Nb", "Nb", "In", "Nb"], "cartesian_positions_angstrom": [[-6.486, 5.323, -16.909], [-3.558, 1.357, -16.867], [-6.537, 2.654, -16.776], [-9.769, 1.426, -16.638], [-0.422, 1.412, -16.722], [-11.431, 4.16, -16.469], [-4.227, 4.147, -15.661], [-2.251, 2.661, -15.076], [-7.708, 1.053, -14.537], [-1.761, 0.123, -14.38], [-9.212, 3.788, -14.363], [-10.941, 0.657, -14.175], [-12.191, 3.116, -14.183], [-4.553, 1.33, -14.124], [-6.495, 3.695, -14.033], [-1.952, 2.629, -12.554], [-0.245, 5.033, -12.319], [-10.483, 2.478, -12.308], [-9.178, 0.299, -12.28], [-7.998, 2.588, -12.235], [-3.189, 5.079, -12.232], [-5.702, 5.222, -12.227], [-4.574, 2.967, -12.195], [-0.023, 5.282, -10.445], [-10.743, 2.631, -10.426], [-9.21, 5.326, -10.408], [-6.11, 0.02, -10.384], [-1.553, 2.647, -10.384], [-7.706, 2.663, -10.369], [-3.076, 0.004, -10.337], [-4.631, 2.694, -10.321], [-0.019, 1.755, -9.841], [-10.767, 4.415, -9.826], [-7.668, 4.449, -9.796], [-1.549, 4.406, -9.763], [-6.15, 1.791, -9.763], [-3.078, 1.78, -9.753], [-9.228, 1.765, -9.728], [-4.598, 4.452, -9.687], [-10.764, 4.43, -7.916], [-12.297, 1.761, -7.916], [-7.683, 4.442, -7.893], [-6.159, 1.776, -7.868], [-1.536, 4.436, -7.869], [-9.23, 1.766, -7.859], [-3.081, 1.777, -7.855], [-4.613, 4.446, -7.823], [-12.3, 3.538, -7.269], [-10.775, 0.875, -7.26], [-9.227, 3.552, -7.26], [-1.534, 0.886, -7.254], [-7.688, 0.883, -7.239], [-6.155, 3.55, -7.234], [-3.069, 3.549, -7.226], [-4.615, 0.897, -7.224], [-12.299, 3.545, -5.362], [-1.535, 0.888, -5.351], [-9.228, 3.551, -5.359], [-10.768, 0.881, -5.358], [-6.156, 3.551, -5.342], [-7.69, 0.884, -5.346], [-3.073, 3.552, -5.337], [-4.616, 0.893, -5.334], [-10.766, 4.436, -4.731], [-12.302, 1.773, -4.73], [-7.692, 4.438, -4.724], [-9.231, 1.773, -4.732], [-4.614, 4.44, -4.723], [-6.154, 1.776, -4.72], [-1.533, 4.439, -4.729], [-3.072, 1.776, -4.723], [-10.765, 4.44, -2.836], [-12.303, 1.776, -2.836], [-7.69, 4.44, -2.836], [-9.227, 1.776, -2.836], [-4.614, 4.44, -2.836], [-6.152, 1.776, -2.836], [-1.538, 4.44, -2.836], [-3.076, 1.776, -2.836], [-9.227, 5.327, -2.205], [-10.765, 2.664, -2.205], [-6.152, 5.327, -2.205], [-7.69, 2.664, -2.205], [-3.076, 5.327, -2.205], [-4.614, 2.664, -2.205], [0.0, 0.0, -2.205], [-1.538, 2.664, -2.205], [-9.227, 5.327, -0.312], [-10.765, 2.664, -0.312], [-6.152, 5.327, -0.312], [-7.69, 2.664, -0.312], [-3.076, 5.327, -0.312], [-4.614, 2.664, -0.312], [0.0, 0.0, -0.312], [-1.538, 2.664, -0.312], [-10.765, 4.44, 0.312], [-12.303, 1.776, 0.312], [-7.69, 4.44, 0.312], [-9.227, 1.776, 0.312], [-4.614, 4.44, 0.312], [-6.152, 1.776, 0.312], [-1.538, 4.44, 0.312], [-3.076, 1.776, 0.312], [-10.765, 4.44, 2.199], [-12.303, 1.776, 2.199], [-7.69, 4.44, 2.199], [-9.227, 1.776, 2.199], [-4.614, 4.44, 2.199], [-6.152, 1.776, 2.199], [-1.538, 4.44, 2.199], [-3.076, 1.776, 2.199], [-12.303, 3.552, 2.83], [-1.538, 0.888, 2.83], [-9.227, 3.552, 2.83], [-10.765, 0.888, 2.83], [-6.152, 3.552, 2.83], [-7.69, 0.888, 2.83], [-3.076, 3.552, 2.83], [-4.614, 0.888, 2.83], [-12.305, 3.551, 4.732], [-1.536, 0.882, 4.729], [-9.226, 3.55, 4.726], [-10.766, 0.89, 4.726], [-6.148, 3.553, 4.727], [-7.687, 0.885, 4.724], [-3.071, 3.548, 4.732], [-4.609, 0.89, 4.728], [-10.765, 4.442, 5.342], [-12.306, 1.773, 5.348], [-7.688, 4.436, 5.347], [-9.222, 1.772, 5.343], [-4.606, 4.442, 5.347], [-6.152, 1.776, 5.343], [-1.539, 4.438, 5.362], [-3.068, 1.77, 5.354], [-9.219, 1.768, 7.233], [-10.764, 4.442, 7.23], [-12.303, 1.773, 7.241], [-6.151, 1.777, 7.231], [-7.687, 4.432, 7.243], [-4.599, 4.442, 7.236], [-1.537, 4.44, 7.274], [-3.063, 1.768, 7.253], [-10.758, 2.664, 7.841], [-6.14, 5.326, 7.852], [-9.229, 5.32, 7.861], [-4.608, 2.663, 7.845], [-7.687, 2.655, 7.876], [-12.291, 5.327, 7.876], [-1.53, 2.661, 7.888], [-3.078, 5.329, 7.911], [-10.756, 2.66, 9.706], [-6.137, 5.328, 9.731], [-9.244, 5.31, 9.762], [-4.598, 2.665, 9.712], [-7.685, 2.645, 9.785], [-12.276, 0.005, 9.778], [-1.53, 2.67, 9.801], [-3.077, 0.021, 9.854], [-7.678, 4.462, 10.354], [-12.245, 1.791, 10.378], [-6.095, 1.77, 10.397], [-9.284, 1.756, 10.386], [-10.764, 4.38, 10.432], [-4.655, 4.396, 10.427], [-1.498, 4.46, 10.435], [-3.098, 1.84, 10.435], [-7.739, 2.607, 12.239], [-3.225, 2.03, 12.316], [-12.227, 0.065, 12.422], [-9.228, 5.257, 12.406], [-3.242, 5.205, 12.483], [-1.17, 2.692, 12.462], [-5.233, 2.552, 13.202], [-6.353, -0.078, 12.849], [-10.413, 2.488, 13.5], [-2.969, 2.166, 14.51], [-1.531, 4.76, 14.828], [-7.792, 3.707, 14.926], [-10.779, 5.087, 14.87], [-4.523, 4.866, 14.977], [-8.031, 1.07, 14.961], [-0.344, 2.082, 15.389], [-5.416, 2.22, 16.116], [-10.319, 2.279, 16.627], [-6.098, 4.894, 17.234], [-2.899, 3.561, 17.216], [-9.108, 4.926, 17.304], [-2.807, 0.888, 17.18], [-12.115, 4.947, 17.222], [-7.862, 2.253, 17.778], [-0.429, 2.278, 18.383], [-5.479, 2.274, 19.053], [-1.171, 4.935, 19.514], [-10.299, 3.564, 19.649], [-4.216, 4.936, 19.462], [-10.361, 0.927, 19.624], [-7.235, 4.876, 19.64], [-2.952, 2.258, 20.018], [-7.863, 2.21, 20.803], [-0.635, 2.26, 21.365]]}}], "notes_on_the_results": {"notes": ["in its cell the two crystals have mixed, so the interface isn't abrupt: the barrier there is that of the mixed layer found, and not of the contact's own crystal and face, and the interface energy includes the heat of that reaction, as far as this thin cell and short search let it go", "the search could add or remove atoms at the chemical potentials given, as if from a reservoir, and the interface energy includes what that gained; had the two crystals been their only source, with pure elements left over, the same cells would give 1.53 J/m², or less if those elements reacted in turn"]}, "run_times": ["structure search with the learned potential PET-MAD (201 atoms): 973 s on 16 vCPUs (AMD EPYC).", "r²SCAN relaxation in our DFT code (201 atoms): 290 s on 16 vCPUs (AMD EPYC).", "r²SCAN single point in our DFT code (201 atoms): 1,092 s on 16 vCPUs (Intel Xeon)."]}